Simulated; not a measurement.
{"formula": "ZnMnSnO4", "space_group": "P4_122", "property": "orbital make-up of the electronic states", "method": {"name": "r²SCAN+U (U = 1.7 eV on Mn), with Löwdin's projections of the states", "program": "our DFT code", "known_error": "In our tests on eleven compounds of Cr to Ni, VASP's U, which acts on other orbitals than our DFT code's, gave the d states 1 to 9 points more of the valence edge, in one made the lowest empty state another band's, and moved the d states' centre up by up to 0.4 eV and the anion's p down by up to 0.6 in the five where those were compared, while another choice of orbitals often changes a share by 10 to 60% of itself."}, "notes": ["Our DFT code projects the states on free atoms' orbitals, made orthogonal by Löwdin's method, and our own script averages over energy, so counts and shares are approximate.", "A shell's centre is the mean energy of the middle 80% of its filled states, over all its element's atoms, and its marks are the means around their 10% and 90% points. Its count includes its share of the bonds, so a formally empty shell has one too.", "What a shell has below the lowest energy that is counted, as in the 2s bands of N, O and F, is left out, so its count can be short.", "In our tests against measurement (in arXiv:1505.05245 and arXiv:2007.11150), r²SCAN put the d states of Zn and Cd 1.6 to 3.2 eV too high.", "Energies are from the valence-band top, and states are counted down to −12 eV, or −17 for Zn 3d and Sn 5s. A shell may have gaps between its marks, so its centre is a mean and needn't be a level. Weight in a distant band can pull a mark far out, and the centre too.", "The U lowers the filled states of the shell that it acts on and raises the empty ones, so these figures depend on its size.", "The shares of the highest filled and the lowest empty state are means over any states that are degenerate with them. Those within 0.3 eV can differ, since a flatter band nearby can outweigh that state.", "These states are calculated without spin–orbit coupling, which would split Sn 5p.", "The remaining notes are on the crystal's structure and ground state.", "In our tests on oxides of divalent Mn or Ni, the gap in r²SCAN with a U was mostly too narrow, by up to 1.8 eV.", "r²SCAN+U can choose the wrong magnetic order, or give one to a crystal that really has none."], "caution": "Some of these results are doubtful; see the notes after them.", "values": {"filled_shells": {"Zn 3d": {"electrons_per_atom": 9.9, "centre_eV": -5.31, "lower_mark_eV": -6.2, "upper_mark_eV": -3.1}, "Mn 3d": {"electrons_per_atom": 5.2, "centre_eV": -2.3, "lower_mark_eV": -4.9, "upper_mark_eV": -0.1}, "Sn 5s": {"electrons_per_atom": 0.7, "centre_eV": -7.52, "lower_mark_eV": -8.3, "upper_mark_eV": -3.7}, "Sn 5p": {"electrons_per_atom": 1.0, "centre_eV": -4.96, "lower_mark_eV": -6.6, "upper_mark_eV": -2.3}, "O 2p": {"electrons_per_atom": 5.2, "centre_eV": -3.84, "lower_mark_eV": -6.6, "upper_mark_eV": -1.6}}, "shares_within_0.3_eV_of_the_valence_band_top_percent": {"Mn 3d": 52, "O 2p": 41, "Sn 5p": 2, "Sn 5s": 1, "Zn 3d": 1, "the rest": 4}, "shares_within_0.3_eV_of_the_conduction_band_bottom_percent": {"Sn 5s": 28, "O 2p": 17, "Mn 3d": 3, "Sn 5p": 1, "the rest": 51}, "shares_of_the_highest_filled_state_percent": {"Mn 3d": 50, "O 2p": 44, "Sn 5p": 2, "Zn 3d": 1, "the rest": 3}, "shares_of_the_lowest_empty_state_percent": {"Sn 5s": 29, "O 2p": 11, "Mn 3d": 3, "Zn 3d": 1, "the rest": 57}}, "structure": {"cell": {"a": 6.194, "c": 8.749}, "sites": [["Zn", "4a", 0, 0.2484, 0], ["Mn", "4b", 0.5, 0.248, 0], ["Sn", "4c", 0.2461, 0.2461, 0.375], ["O", "8d", 0.011, 0.2442, 0.7595], ["O", "8d", 0.2447, 0.4892, 0.9986]], "relaxed_in": "r²SCAN+U (U = 1.7 eV on Mn)", "starting_structure": "a calculated one from the Open Quantum Materials Database"}, "ground_state": {"method": "r²SCAN+U", "program": "our DFT code", "energy_above_hull_meV_per_atom": 98, "magnetic_order": "antiferromagnetic"}, "notes_on_the_results": {"notes": ["The rest of the states lies in shells that aren't named, such as most elements' outer s, or in no orbital, as between the atoms. At the conduction-band bottom it is so large that the named shells are a poor description. Most metals' empty p shells aren't projected on, so their neighbours' counts and shares take in part of that weight.", "The remaining notes are on the crystal's structure and ground state.", "The crystal lies 98 meV per atom above another structure of this formula, one from OQMD in space group P4_122 too but with its atoms arranged differently.", "The electrons with a U may settle in several states, and this is the lowest that a search found in this cell.", "The ground state's band edges weren't searched for again with spin–orbit coupling, so its gap with that may be too wide."]}, "run_times": {"this_property": ["Our DFT code, r²SCAN+U single point with density of states (56 atoms, 4×4×4 k-mesh, 7×7×7 k-mesh for the density of states, spin-polarised): 8.6 min on 16 vCPUs (AMD EPYC)."]}}